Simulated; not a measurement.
{"material": "amorphous Al₄₁La₃₀Y₂₁Hf₈ oxide", "nominal_atomic_percent": {"Al": 16.14, "Hf": 3.15, "La": 11.81, "O": 60.63, "Y": 8.27}, "how_its_cells_were_made": "The learned potential PET-MAD-S 1.6 cooled 6 melts of about 100 atoms (starting temperature 3600 to 4300 K) at 80 to 95 K/ps, with its pressure corrected to DFT's, to 45% of their starting temperature, and then to 300 K in a few ps. VASP, in r²SCAN+rVV10 without spin, then relaxed each glass's atoms and volume at 0 K. Springs kept the hot anions from pairing. So fast a quench leaves more disorder than a real glass has, and the composition may really crystallise or unmix.", "cell": "Number 5 of 6. One cell's values scatter about the glass's.", "atoms_in_the_cell": {"Al": 16, "Hf": 3, "La": 12, "O": 60, "Y": 8}, "structure": {"method": "A learned potential's quench, last relaxed in r²SCAN+rVV10 by our DFT code.", "cubic_cell_side_angstrom": 11.121, "positions_angstrom": {"Al": [[10.1, 2.08, 5.49], [2.92, 10.91, 6.11], [1.87, 6.16, 8.65], [7.33, 7.33, 7.36], [0.46, 2.04, 2.78], [0.34, 10.9, 5.25], [7.46, 0.9, 0.82], [3.72, 6.49, 3.3], [7.12, 10.18, 3.16], [1.52, 6.21, 5.66], [4.55, 9.05, 1.59], [9.56, 11.08, 10.16], [4.11, 8.29, 7.63], [5.48, 3.29, 0.6], [3.15, 4.06, 2.4], [0.13, 4.02, 7.46]], "Hf": [[1.63, 10.64, 11.1], [8.35, 4.48, 5.63], [10.79, 4.99, 3.15]], "La": [[3.4, 3.21, 8.79], [7.22, 6.32, 2.26], [6.66, 2.03, 4.03], [10.63, 3.08, 11.05], [4.88, 11.05, 9.52], [1.14, 7.08, 0.75], [3.51, 0.81, 2.56], [7.59, 8.79, 10.44], [0.09, 8.63, 8.11], [5.07, 6.4, 10.28], [7.45, 2.89, 8.61], [9.37, 7.79, 5.01]], "O": [[3.02, 5.38, 9.68], [5.32, 7.26, 6.83], [2.55, 7.58, 7.9], [3.89, 2.93, 1.29], [0.44, 7.59, 5.84], [2.92, 5.69, 1.83], [9.18, 7.51, 7.8], [8.11, 0.26, 2.36], [5.41, 6.89, 3.81], [2.93, 1.37, 6.9], [1.34, 5.28, 7.2], [9.58, 4.5, 7.41], [6.54, 0.77, 8.13], [0.49, 2.65, 6.39], [4.37, 1.77, 4.35], [8.86, 4.02, 10.1], [0.02, 5.14, 1.08], [6.87, 4.26, 4.22], [1.14, 4.89, 4.56], [1.99, 2.82, 3.07], [10.36, 3.08, 2.23], [0.26, 7.02, 2.99], [4.88, 8.76, 9.14], [10.7, 9.66, 4.27], [8.5, 6.99, 0.28], [9.46, 9.9, 0.33], [9.02, 10.25, 8.75], [3.82, 4.14, 6.77], [1.31, 9.04, 10.09], [5.41, 2.93, 9.98], [0.07, 0.51, 9.97], [7.37, 8.92, 6.53], [7.78, 8.59, 3.32], [6.48, 2.18, 1.51], [0.8, 3.21, 8.92], [5.36, 10.05, 2.84], [2.65, 0.8, 9.7], [3.92, 4.62, 3.9], [8.71, 1.38, 10.79], [2.87, 6.99, 4.83], [1.0, 9.43, 1.67], [9.92, 3.64, 4.66], [4.12, 9.69, 6.46], [10.93, 1.13, 4.13], [5.89, 4.98, 0.79], [0.8, 0.89, 1.49], [5.68, 7.96, 0.8], [7.6, 6.37, 5.89], [6.73, 4.13, 6.92], [0.33, 6.53, 9.45], [6.94, 10.83, 4.79], [6.49, 10.8, 0.05], [3.6, 10.3, 0.67], [3.34, 8.13, 2.49], [9.08, 5.83, 3.78], [10.25, 0.44, 6.44], [7.03, 6.69, 9.0], [1.32, 10.36, 6.76], [8.33, 2.16, 5.94], [2.15, 10.85, 4.48]], "Y": [[9.21, 6.01, 9.51], [1.55, 8.56, 3.8], [5.33, 5.3, 5.63], [8.0, 11.0, 6.84], [0.95, 1.09, 8.05], [2.69, 3.1, 5.29], [5.72, 8.74, 5.08], [10.28, 10.47, 2.24]]}}, "density": {"method": "The volume that VASP's r²SCAN+rVV10 gave after the learned potential's quench.", "known_error": "It was 4% from the measured density (root mean square) in 45 oxide glasses and dense films.", "g_per_cm3": 5.2}, "thermal_conductivity": {"method": "Calculated by the harmonic theory of Allen and Feldman, in r²SCAN+rVV10 without spin, by our plane-wave PAW DFT code. That relaxed the cell's atoms again at its volume, to 0.003 eV/Å, and found its force constants by perturbation theory, at 500 eV and Γ. They were interpolated to 4×4×4 wavevectors, with the long-ranged forces of the Born charges. A mode's diffusivity sums its couplings to the others by the heat flux, and we gave that sum's delta function a Gaussian's standard deviation of 1.1 meV, which is four spacings of the lower half of the modes. The modes have Bose–Einstein statistics, and the structure is frozen at every temperature. Anharmonicity, the long free paths of sound waves, any electrons' heat and a film's interfaces are left out.", "known_error": "It usually reads low, and it failed its check on films. For about 55 bulk oxide glasses at room temperature, it gave a median 0.8 of the measured value, and 0.65 to 1.1 for eight in ten. About a quarter of those were measured as diffusivities, which we multiplied by our own heat capacities. For 19 oxide and nitride films the median was 0.8 too, but that range was 0.5 to 1.6, and it predicted the changes between one laboratory's films no better than assuming none. In–Zn and In–Ga–Zn oxides read 0.45 to 0.75, and no oxide of Hf or Zr could be checked. Other temperatures are nearly unchecked, and the cold values can be much lower still, as Si₃N₄'s was at 100 K.", "at_300_k_w_per_m_k": 0.802, "along_x_y_and_z_at_300_k_w_per_m_k": [0.77, 0.88, 0.755], "by_temperature_w_per_m_k": {"100 K": 0.393, "150 K": 0.551, "200 K": 0.665, "250 K": 0.745, "300 K": 0.802, "400 K": 0.872, "500 K": 0.912, "600 K": 0.935}}, "dielectric_response": {"method": "Perturbation theory in r²SCAN+rVV10 by our DFT code, on a shifted 2×2×2 mesh, with the ions' part from the harmonic modes at Γ. One soft mode can dominate that part in a cell.", "known_error": "These weren't themselves checked against measurements. In 356 oxide cells both constants were a median 2% above those of a method in VASP, whose static constant erred by about 25% against measured oxides. That one was 1.6 to 1.8 times too high for five of nine films with much La or Zr, and only 0.4 to 0.6 of the four highest measured constants, those of Nb₂O₅, SrTa₂O₆, LaLuO₃ and a bismuth borate.", "electronic_dielectric_constant": 3.62, "static_dielectric_constant": 15.9, "mean_born_charges_e": {"Al": 2.7, "Hf": 4.56, "La": 4.02, "O": -2.24, "Y": 3.66}}, "run_times": ["r²SCAN+rVV10 relaxation, perturbation theory with a field and Allen–Feldman sums in our DFT code (99 atoms): 564 s on 16 vCPUs (AMD EPYC)."]}